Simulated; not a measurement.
{"formula": "ThBrF3", "space_group": "Pnma", "property": "band gap", "method": {"name": "HSE06, without phonons or spin–orbit coupling, but for the values that name the coupling", "program": "dft"}, "notes": ["The change that spin–orbit coupling makes to the gap is from HSE06 made self-consistent with it."], "values": {"band_gap_eV": 5.1, "gap_type": "direct", "valence_top_at": "Γ", "conduction_bottom_at": "Γ", "least_direct_gap_eV": 5.1, "band_gap_with_spin_orbit_eV": 5.08, "least_direct_gap_with_spin_orbit_eV": 5.08}, "structure": {"cell": {"a": 8.342, "b": 4.015, "c": 10.416}, "sites": [["Th", "4c", 0.1232, 0.25, 0.1515], ["Br", "4c", 0.1759, 0.25, 0.5017], ["F", "4c", 0.0357, 0.25, 0.9319], ["F", "4c", 0.3843, 0.25, 0.2405], ["F", "4c", 0.3566, 0.25, 0.7605]], "relaxed_in": "r²SCAN", "starting_structure": "a calculated one from the Alexandria database"}, "ground_state": {"method": "r²SCAN", "program": "dft", "energy_above_hull_meV_per_atom": 0, "band_gap_eV": 3.92, "band_gap_with_spin_orbit_eV": 3.85, "magnetic_order": "none"}, "notes_on_the_results": {"on_the_method": {"known_error": "In our tests on ten ionic halides to which it gave 4 to 6 eV, HSE06 was 1.1 to 2.6 eV narrower than the measured band gap."}}, "run_times": {"this_property": ["HSE06 single point with band energies (20 atoms, 20 k-points, bands at 6 k-points): 21 s on 16 vCPUs (AMD EPYC).", "HSE06 single point (20 atoms, 12 k-points): 12 s on 16 vCPUs (AMD EPYC).", "HSE06+SOC single point (20 atoms, 12 k-points): 60 s on 16 vCPUs (AMD EPYC).", "Together these used 25 vCPU-minutes."]}}